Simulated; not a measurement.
{"formula": "NiSO4", "space_group": "Cmcm", "property": "quasiparticle band gap", "method": {"name": "G₀W₀ from r²SCAN, without phonons or spin–orbit coupling, but for the values that name the coupling", "program": "VASP 6.6.1", "known_error": "In our tests on 16 magnetic insulators of 3d metals, G₀W₀ from r²SCAN missed the measured gap, mostly an optical one, by 0.35 eV on average and by 1.1 at worst, and was usually too narrow."}, "notes": ["The d orbitals of Ni are filled as in the ground state, but neither r²SCAN nor G₀W₀ has a U.", "Whether the gap is direct is judged in the zone of the magnetic cell, which is twice as large as the crystal's primitive cell and folds its bands.", "In our tests from r²SCAN on three crystals with straight Ni–O–Ni or Ni–F–Ni links, finding the basis's effect with parallel spins left the gap 0.2 to 0.35 eV too narrow.", "Excitations within a partly filled d shell can absorb light far below this gap.", "VASP gives the quasiparticle levels, in the ground state's magnetic order, and our own scripts extrapolate them in k-points and basis and interpolate them between k-points.", "The remaining notes are on the crystal's structure and ground state.", "r²SCAN+U can choose the wrong magnetic order, or give one to a crystal that really has none."], "caution": "Some of these results are doubtful; see the notes after them.", "structure": {"cell": {"a": 5.17, "b": 7.864, "c": 6.323}, "sites": [["Ni", "4a", 0, 0, 0], ["S", "4c", 0, 0.3516, 0.25], ["O", "8f", 0, 0.2516, 0.0564], ["O", "8g", 0.2352, 0.4649, 0.25]], "relaxed_in": "r²SCAN+U (U = 2.4 eV on Ni)", "starting_structure": "a measured one from the Crystallography Open Database"}, "values": {"band_gap_eV": 5.98, "gap_type": "indirect, but nearly direct", "least_direct_gap_eV": 6.01, "numerical_error_eV": 0.22, "band_gap_with_spin_orbit_eV": 5.97, "band_gap_in_r²SCAN_eV": 2.69, "quasiparticle_weight_at_valence_top": 0.73, "quasiparticle_weight_at_conduction_bottom": 0.69}, "ground_state": {"method": "r²SCAN+U", "program": "our DFT code", "energy_above_hull_meV_per_atom": 0, "band_gap_eV": 3.74, "magnetic_order": "antiferromagnetic"}, "notes_on_the_results": {"notes": ["Other k-points, in another valley or along a flat band, lie so near an edge in energy that whether the gap is direct is too close to tell.", "In r²SCAN+U the conduction-band bottom lies elsewhere.", "By their charge within the atoms' spheres, at the nearest k-points that were calculated, the states at the top are 58% Ni d and 33% O p, and those at the bottom 81% Ni d. In these runs r²SCAN's own gap is 2.69 eV, and these two states lie 3.00 eV apart in it. The electrons' permittivity ε∞, in the RPA on r²SCAN's orbitals, is 3.1 on the finest mesh. The quasiparticles' weights Z are 0.73 at the top and 0.69 at the bottom.", "Convergence: meshes of 8 and 12 k-points, with the screening and the empty bands cut off at 100 eV, put the two edge states 6.03 eV apart. Extrapolating the mesh changes that by +0.02 eV, and extrapolating the basis by −0.07 eV. These steps are numerical, and only their sum is G₀W₀'s gap. The basis's effect was found on a coarse mesh, in the chemical cell with parallel spins, with cutoffs of up to 400 eV, and carried to these states by a fit on their orbitals. The gap's numerical error is about ±0.22 eV, mostly from the basis.", "With spin–orbit coupling and the spins along c, the gap is 5.97 eV. The shifts are those of like states in self-consistent r²SCAN+U, at the edges' k-points and others near them in energy. That run has a U of 4 eV, starts from the collinear filling of the d orbitals, and tries no other."]}, "run_times": {"this_property": ["Our DFT code, r²SCAN+U single point with band energies (24 atoms, 144 k-points, bands at 4 k-points, spin-polarised): 11 s on 16 vCPUs (AMD EPYC)."]}}